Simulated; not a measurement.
{"title": "HBr turning OH into H₂O, on hydroxylated α-Al₂O₃(0001), with 5.1 terminal OH and 5.1 bridging OH per nm²", "sort": "an anion's removal by an acid", "process": "chemical etching, by neutral molecules or atoms in a vacuum, with no ions, light or solvent", "equation": "*Al + *OH + HBr(g) → *Al–Br + H₂O(g)", "notation": "A star marks an atom that is bound to the rest of the solid, a dot a dangling bond, and (g) one molecule or atom in the gas.", "surface": "hydroxylated α-Al₂O₃(0001), with 5.1 terminal OH and 5.1 bridging OH per nm².", "molecules": ["HBr, hydrogen bromide"], "series": [{"series": "A molecule parts over two of the surface's atoms (the proton's relay: none; the surface: hydroxylated α-Al₂O₃(0001), with 5.1 terminal OH and 5.1 bridging OH per nm²; the atoms to which its halves are drawn: Al and OH)", "what_changes": "the etchant", "here": "HBr"}, {"series": "A molecule parts over two of the surface's atoms (the etchant: HBr; the proton's relay: none; the atoms to which its halves are drawn: a cation and OH)", "what_changes": "the surface and its site", "here": "hydroxylated α-Al₂O₃(0001), with 5.1 terminal OH and 5.1 bridging OH per nm²; Al and OH"}], "method": {"slab": "The slab was cut from the bulk crystal, with 4 Al–O₃–Al layers, of which the lowest is held. Water was split on it, at places that were sought with the learned potential PET-MAD and ranked in r²SCAN+rVV10. Its back has the same ending, which is held too. For this record DFT relaxed all but the 56 held atoms of the slab's 182 (Al₅₆H₂₈O₉₈), in a periodic cell of 12.58 by 12.58 Å at 120° (1.37 nm²) that is 27.5 Å high. The cell's sides and the held atoms' places were set beforehand, with our DFT code, another plane-wave PAW code.", "dft": "Plane-wave PAW DFT in VASP 6.6.1, with a cutoff of 500 eV, the Γ point alone, Gaussian smearing of 0.01 eV and a dipole correction. Each gas is one molecule in a box, at the same cutoff. The PAW datasets are VASP's Al, Br_GW, H_GW and O_GW_new, whose projectors are applied in real space on slabs. Structures were converged on r²SCAN+rVV10's own forces, to 0.03 eV/Å unless a doubt says otherwise, by our optimiser, in which a learned potential only chooses the next point. Each energy is then a single point from a fresh start, with its total moment held at a whole number. Where a closed shell on a slab had orbitals that polarise easily, or a narrow gap, a start with opposed moments was tried too, and a triplet if that won, if the gap was narrow or, in r²SCAN+rVV10, if one atom had filled and empty levels close together. A molecule with a small gap was tried at other total moments. Other methods began from r²SCAN+rVV10's moments, and on a slab kept an open shell's total. The lowest state is given, and that search can miss a lower one. The values in HSE06-D3(BJ), rev-vdW-DF2 and RPBE are such single points on r²SCAN+rVV10's structures, and not those methods' own minima or saddles. RPBE has no dispersion term, so can put a state that dispersion binds, as it does a large adsorbed molecule, far too high. Short launches in RPBE start each run, seed its spins, and print the charges of r²SCAN+rVV10's orbitals, which they then hold still. Their energies and forces, of which VASP can warn, aren't used. HSE06's exact exchange is on VASP's coarser grid (PRECFOCK = Fast), which by an estimate puts about 1% of such cases off by 0.02 to 0.05 eV, or over 10% of a small value.", "search": "Paths were searched with the potential PET-MAD (PET-MAD-S 1.6, learned from r²SCAN without spin), with D3(BJ) added. From 1 choice of reacting atoms it relaxed 179 poses with the bonds half made, tried to climb from 26 of them to saddles, and drove the bonds from 16 other starts, and found 18 paths, repeats included. 4 of the lowest paths were then tried in DFT. The record gives one that runs downhill from the gas if there is one, and otherwise the lowest, preferring those without side reactions. Each saddle has a negative curvature in DFT, and was followed down on both sides. A lower path, or another reaction altogether, may exist. Any barrier between the gas and the path's start wasn't searched for in DFT. Beside those counts, a second search from 40 new starts, with another learned potential, offered DFT one further path. The lowest product was also sought by a second search, from new starts.", "zero_point_terms": "They are harmonic, from the vibrations of 9 atoms at and around the reacting bonds, with all the others held. DFT's are from central differences of 0.03 Å, which soften the turning of an X–H, so that a free H₂'s or HF's reads up to about 200i cm⁻¹. "}, "known_errors": ["This sort of step hasn't been checked against measurements. Where 17 saddles from the same search were set against experiments, mostly for small molecules on silicon and metals, r²SCAN+rVV10's energy from the gas was off by 0.38 eV on average (70% of their mean size), and too low in 16. These checks, and any counts of repeated searches, are from calculations in our DFT code, another code. The quickest 26 of 28 steps that were searched afresh in both codes had the same sort of outcome, though in one a search found only a part of the path. Their r²SCAN+rVV10 barriers and other energies differed by a mean 0.018 eV (under 2%), and by at most 0.05 eV but for two reaction energies (0.13 and 0.28 eV), whose searches probably found different products. The other 2 weren't compared.", "In a random 44 steps with a whole barrier, a harder search from another seed moved that by a mean 0.04 eV (3%), and lowered no highest saddle by over 0.05 eV, but in two it found only a barrier 0.3 or 0.5 eV (5 or 48%) higher. Of eight with a partial or stray path, it lowered one by 1.05 eV (75% of those barriers' mean). Of 11 with no barrier, it gave a saddle in one. ", "Energies are electronic ones, extrapolated to no smearing, with no zero-point, thermal or entropy terms and no spin–orbit coupling. They hold for this slab and coverage, and the slab's size wasn't varied for this case."], "doubts": ["Some of these results are doubtful; see the notes after them."], "reacting_bonds": {"mechanism_searched": "The molecule's Br goes to Al. Its H goes to OH, which leaves as H₂O.", "site_and_mechanism": "over two bonded atoms", "bonds_to_form": ["Al155–Br183", "O170–H184"], "bonds_to_break": ["Br183–H184"], "bonds_free_to_break_or_stay": ["O170–Al155"]}, "outcome": "One saddle was found on the path. The step's largest rise is from the path's end to the products apart.", "values": [{"quantity": "barrier, for a later part of the step", "definition": "The energy of the saddle less that of the path's start.", "eV": {"r²SCAN+rVV10": 0.1, "HSE06-D3(BJ)": 0.1, "rev-vdW-DF2": 0.08, "RPBE": 0.15}}, {"quantity": "saddle's energy from the gas, for a later part of the step", "definition": "The energy of the saddle less that of the reactants apart. It's negative where the saddle lies below the gas's level.", "eV": {"r²SCAN+rVV10": -0.88, "HSE06-D3(BJ)": -0.91, "rev-vdW-DF2": -0.82, "RPBE": -0.18}}, {"quantity": "reverse barrier, for a part of the step", "definition": "The energy of the saddle less that of the path's end.", "eV": {"r²SCAN+rVV10": 0.14, "HSE06-D3(BJ)": 0.12, "rev-vdW-DF2": 0.12, "RPBE": 0.03}}, {"quantity": "largest rise", "definition": "Each method's own largest rise from one state to a later one, between the reactants and the products, among the states that it calculated. In r²SCAN+rVV10 it's from the path's end to the products apart. In r²SCAN+rVV10 its surface after the step lies 0.36 eV above the lowest product found, so a better way to the gas may need up to that much less.", "eV": {"r²SCAN+rVV10": 1.04, "HSE06-D3(BJ)": 0.9, "rev-vdW-DF2": 0.93, "RPBE": 0.43}}, {"quantity": "reaction energy", "definition": "The energy of the products apart less that of the reactants apart. It's negative where the step releases energy. The surface after was relaxed from this path's end, and may not be in its lowest form.", "eV": {"r²SCAN+rVV10": 0.02, "HSE06-D3(BJ)": -0.13, "rev-vdW-DF2": -0.01, "RPBE": 0.1}}, {"quantity": "reaction energy to the lowest product found", "definition": "The same equation's energy, to the lowest product of a separate search over sites and conformers, which a learned potential proposed and DFT relaxed. No path to that product was calculated. This case's series take this value. Its route or site: over two bonded atoms. In it Al155 is bonded to O141, O136, O151 and Br183; Br183 is bonded to Al155.", "eV": {"r²SCAN+rVV10": -0.34, "HSE06-D3(BJ)": -0.5, "rev-vdW-DF2": -0.33, "RPBE": -0.27}, "agreement": "The slab's 3 methods with dispersion agree on the sign, and span 0.17 eV, or 50% of r²SCAN+rVV10's value. RPBE, without dispersion, has the same sign as r²SCAN+rVV10."}, {"quantity": "reaction energy before anything leaves", "definition": "The energy of the path's end less that of the reactants apart.", "eV": {"r²SCAN+rVV10": -1.02, "HSE06-D3(BJ)": -1.04, "rev-vdW-DF2": -0.94, "RPBE": -0.21}}, {"quantity": "desorption energy of what leaves", "definition": "The energy of the products apart less that of the path's end. It includes the surface's relaxation afterwards, and no barrier to it was searched for. In r²SCAN+rVV10 its surface after the step lies 0.36 eV above the lowest product found, so a better way to the gas may need up to that much less.", "eV": {"r²SCAN+rVV10": 1.04, "HSE06-D3(BJ)": 0.9, "rev-vdW-DF2": 0.93, "RPBE": 0.3}}], "rate_constants": {"about": "log₁₀ of rates in s⁻¹ over one saddle at one site, by harmonic transition-state theory. Each takes its method's energies, and r²SCAN+rVV10's quantum vibrations of the atoms that the zero-point terms cover, with those under 50 cm⁻¹ raised to that. The spread is that of the methods with dispersion. It isn't the whole error, since tunnelling, other paths, anharmonic motion and the other atoms' entropy are left out. None is given where a barrier is too low for the theory, or from a molecule that the method binds by under 3kT. They haven't been checked against measurements, and aren't rates of growth or etching.", "tables": [{"of": "From the path's start over the saddle. The molecule can desorb instead, so this doesn't rank gases by how readily they react. That saddle is only a later part's, and an earlier one may lie higher. The products lie above this saddle, so the whole step can be far slower.", "rates": [{"celsius": 25, "log10_per_second": {"r²SCAN+rVV10": 10.1, "HSE06-D3(BJ)": 10.0, "rev-vdW-DF2": 10.3, "RPBE": 9.1}, "spread_in_decades": 0.3}, {"celsius": 250, "log10_per_second": {"r²SCAN+rVV10": 11.0, "HSE06-D3(BJ)": 11.0, "rev-vdW-DF2": 11.1, "RPBE": 10.5}, "spread_in_decades": 0.1}, {"celsius": 600, "log10_per_second": {"r²SCAN+rVV10": 11.5, "HSE06-D3(BJ)": 11.5, "rev-vdW-DF2": 11.6, "RPBE": null}, "spread_in_decades": 0.1}]}, {"of": "Backwards from the path's end over the saddle. The molecule can desorb instead, so this doesn't rank gases by how readily they react. That saddle is only a later part's, and an earlier one may lie higher.", "rates": [{"celsius": 25, "log10_per_second": {"r²SCAN+rVV10": 10.2, "HSE06-D3(BJ)": 10.4, "rev-vdW-DF2": 10.4, "RPBE": null}, "spread_in_decades": 0.2}, {"celsius": 250, "log10_per_second": {"r²SCAN+rVV10": 11.1, "HSE06-D3(BJ)": 11.3, "rev-vdW-DF2": 11.3, "RPBE": null}, "spread_in_decades": 0.2}, {"celsius": 600, "log10_per_second": {"r²SCAN+rVV10": 11.6, "HSE06-D3(BJ)": 11.7, "rev-vdW-DF2": 11.7, "RPBE": null}, "spread_in_decades": 0.1}]}]}, "states": {"about": "All of these are r²SCAN+rVV10's, unless a key names another method. An atom's number is its place in the cell, and a bonded neighbour is any atom within about 1.3 times the sum of the covalent radii, which at a saddle can be a mere contact. Energies count from the surface before the step, with any arriving gas far away. An imaginary wavenumber is from DFT's curvature along a direction that the optimiser's model gave, so its size is roughly a lower limit. Stiff vibrations are the harmonic ones above 1300 cm⁻¹, of the atoms around the reacting bonds alone. A slab's gap and edges are those of the whole thin slab at its k-points, surface states and underside included, so they aren't the material's own. Where a molecule has no bound empty level, its LUMO is a state of its box. The dipole is the whole cell's, and is positive where its positive end is on top. Bader's charges are from VASP's smooth valence density, in basins that critic2 found, and in tests lay up to 0.23 e from those of our DFT code (about 6% of Si's, and 10% of H's). ", "in_order": [{"state": "the surface before the step", "is": "a minimum", "lengths_Å": {"O170–Al155": 1.7}, "stiff_vibrations_per_cm": [3627, 3880], "bonded_neighbours_Å": {"Al155": "O170 1.70, O141 1.74, O136 1.75, O151 1.85", "O170": "H177 0.96, Al155 1.70"}, "bader_charges_e": {"Al155": 2.48, "O170": -1.45}, "gap_eV": {"r²SCAN+rVV10": 5.72, "HSE06-D3(BJ)": 6.73}, "band_edges_from_the_vacuum_eV": {"r²SCAN+rVV10": {"highest_filled": -7.48, "lowest_empty": -1.76}, "HSE06-D3(BJ)": {"highest_filled": -8.36, "lowest_empty": -1.63}}, "dipole_e_Å": -0.02}, {"state": "the arriving gas", "is": "a molecule of HBr", "lengths_Å": {"Br183–H184": 1.42}, "stiff_vibrations_per_cm": [2650], "bonded_neighbours_Å": {"Br183": "H184 1.42", "H184": "Br183 1.42"}, "bader_charges_e": {"Br183": -0.13, "H184": 0.13}, "homo_lumo_gap_eV": {"r²SCAN+rVV10": 6.77, "HSE06-D3(BJ)": 7.31}}, {"state": "the path's start", "is": "a minimum", "energy_eV": -0.97, "lengths_Å": {"Al155–Br183": 3.85, "O170–H184": 1.04, "Br183–H184": 1.96, "O170–Al155": 1.84}, "stiff_vibrations_per_cm": [1563, 2506, 3554, 3726], "bonded_neighbours_Å": {"Al155": "O141 1.71, O136 1.72, O151 1.80, O170 1.84", "O170": "H177 0.97, H184 1.04, Al155 1.84", "Br183": "none", "H184": "O170 1.04"}, "bader_charges_e": {"Al155": 2.48, "O170": -1.4, "Br183": -0.66, "H184": 0.64, "sum over the atoms from the gas": -0.02}, "gap_eV": {"r²SCAN+rVV10": 5.13, "HSE06-D3(BJ)": 5.99}, "dipole_e_Å": 0.39, "other_bonds_since_the_reactants": "H167–O171 formed, and O149–H167 parted"}, {"state": "the saddle", "is": "a saddle", "energy_eV": -0.88, "lengths_Å": {"Al155–Br183": 3.28, "O170–H184": 0.99, "Br183–H184": 2.21, "O170–Al155": 1.88}, "angles_deg": {"H184–Br183–Al155": 48, "O170–Al155–Br183": 65, "Br183–H184–O170": 136, "Al155–O170–H184": 111}, "stiff_vibrations_per_cm": [1537, 3269, 3555, 3559], "bonded_neighbours_Å": {"Al155": "O141 1.72, O136 1.73, O151 1.82, O170 1.88", "O170": "H177 0.98, H184 0.99, Al155 1.88", "Br183": "none", "H184": "O170 0.99"}, "bader_charges_e": {"Al155": 2.48, "O170": -1.43, "Br183": -0.7, "H184": 0.69}, "gap_eV": {"r²SCAN+rVV10": 5.11, "HSE06-D3(BJ)": 5.81}, "dipole_e_Å": 0.45, "other_bonds_since_the_reactants": "H167–O171 formed, and O149–H167 parted"}, {"state": "the path's end", "is": "a minimum", "energy_eV": -1.02, "lengths_Å": {"Al155–Br183": 2.6, "O170–H184": 0.97, "Br183–H184": 2.53, "O170–Al155": 1.98}, "stiff_vibrations_per_cm": [1606, 3302, 3585, 3740], "bonded_neighbours_Å": {"Al155": "O141 1.74, O136 1.78, O151 1.87, O170 1.98, Br183 2.60", "O170": "H184 0.97, H177 0.99, Al155 1.98", "Br183": "Al155 2.60", "H184": "O170 0.97"}, "bader_charges_e": {"Al155": 2.48, "O170": -1.42, "Br183": -0.74, "H184": 0.68}, "gap_eV": {"r²SCAN+rVV10": 5.01, "HSE06-D3(BJ)": 5.88}, "dipole_e_Å": 0.65, "other_bonds_since_the_reactants": "H167–O171 formed, and O149–H167 parted"}, {"state": "the surface after the step", "is": "a minimum", "lengths_Å": {"Al155–Br183": 2.32}, "stiff_vibrations_per_cm": [3559], "bonded_neighbours_Å": {"Al155": "O141 1.73, O136 1.73, O151 1.82, Br183 2.32", "Br183": "Al155 2.32"}, "bader_charges_e": {"Al155": 2.45, "Br183": -0.79}, "gap_eV": {"r²SCAN+rVV10": 4.96, "HSE06-D3(BJ)": 5.9}, "band_edges_from_the_vacuum_eV": {"r²SCAN+rVV10": {"highest_filled": -6.79, "lowest_empty": -1.83}, "HSE06-D3(BJ)": {"highest_filled": -7.67, "lowest_empty": -1.77}}, "dipole_e_Å": 0.33, "other_bonds_since_the_reactants": "H167–O171 formed, and O149–H167 parted"}, {"state": "the leaving gas", "is": "a molecule of H₂O", "lengths_Å": {"O170–H184": 0.96}, "stiff_vibrations_per_cm": [1636, 3781, 3884], "bonded_neighbours_Å": {"O170": "H177 0.96, H184 0.96", "H184": "O170 0.96"}, "bader_charges_e": {"O170": -1.24, "H184": 0.62}, "homo_lumo_gap_eV": {"r²SCAN+rVV10": 7.19, "HSE06-D3(BJ)": 7.95}}]}, "structures": {"about": "Positions in Å of the reacting groups and the atoms that hold them, with the vacuum along +z. The minima and saddles are r²SCAN+rVV10's. The slab is periodic in its plane, so two bonded atoms may be printed a cell apart.", "the path's start": "O136 8.78 5.73 15.42; O141 10.58 3.53 15.44; O151 7.73 3.02 15.56; Al155 9.07 4.14 15.97; O170 8.97 4.02 17.80; H177 9.37 3.25 18.23; Br183 10.15 6.58 18.74; H184 9.30 4.88 18.28", "the saddle": "O136 8.77 5.69 15.41; O141 10.59 3.53 15.42; O151 7.72 3.05 15.52; Al155 9.10 4.11 16.04; O170 9.03 3.34 17.75; H177 9.39 2.43 17.84; Br183 9.91 6.10 18.51; H184 9.41 3.95 18.43", "the path's end": "O136 8.79 5.65 15.35; O141 10.58 3.54 15.43; O151 7.74 3.08 15.54; Al155 9.14 4.13 16.20; O170 9.12 2.80 17.66; H177 9.39 1.85 17.54; Br183 9.55 5.63 18.27; H184 9.49 3.11 18.50"}, "notes_on_the_results": {"doubts": ["At the path's start Br183–H184 parted already. No saddle was located for that, and one may lie higher.", "By the path's start, O149–H167 parted too. The equation doesn't show that, and the energies include it.", "One of the potential's lowest adsorbed complexes reacted as DFT relaxed it, by this step or another, so there may be a way with no barrier."]}, "run_times": ["search for the step's paths with the learned potential PET-MAD and D3(BJ) (184 atoms): 6,035 s on 16 vCPUs (AMD EPYC).", "starts for a second search with the learned potential PET-MAD and D3(BJ) (184 atoms): 712 s on 8 vCPUs (AMD EPYC).", "searches for saddles and their ends with a learned potential, and not DFT (184 atoms): 62 s on one shared H100.", "single points on a second search's paths with the learned potential PET-MAD and D3(BJ) (184 atoms): 116 s on 4 vCPUs (Intel Xeon).", "r²SCAN+rVV10 relaxation in VASP, with the learned potential PET-MAD choosing the steps, 6 runs (181 to 184 atoms): 576 to 3,358 s each on 32 vCPUs (AMD EPYC, Intel Xeon).", "r²SCAN+rVV10 single point in VASP, after a rough start in RPBE, 9 runs (181 to 184 atoms): 340 to 527 s each on 32 vCPUs (AMD EPYC, Intel Xeon).", "r²SCAN+rVV10 relaxation of a molecule in VASP, with the learned potential PET-MAD choosing the steps, 2 runs (2 to 3 atoms): 61 to 72 s each on 8 vCPUs (AMD EPYC).", "r²SCAN+rVV10 single point of a molecule in VASP, after a rough start in RPBE, 2 runs (2 to 3 atoms): 95 to 103 s each on 8 vCPUs (AMD EPYC).", "r²SCAN+rVV10 search for saddles and their ends in VASP, with the learned potential PET-MAD choosing the steps, 3 runs (184 atoms): 4,266 to 8,759 s each on 32 vCPUs (AMD EPYC, Intel Xeon).", "search for the lowest product with the learned potential PET-MAD and D3(BJ) (184 atoms): 395 s on 16 vCPUs (AMD EPYC).", "first guesses at the step's saddles with the learned potential PET-MAD and D3(BJ) (184 atoms): 729 s on 16 vCPUs (AMD EPYC).", "relaxations with a learned potential, and not DFT (181 atoms): 27 s on one shared H100.", "checks of the proposed structures with the learned potential PET-MAD and D3(BJ) (184 atoms): 60 s on 8 vCPUs (AMD EPYC).", "relaxations with the learned potential PET-MAD and D3(BJ) (181 atoms): 61 s on 8 vCPUs (AMD EPYC).", "rev-vdW-DF2 single point in VASP, after a rough start in RPBE, 6 runs (181 to 184 atoms): 278 to 427 s each on 16 vCPUs (AMD EPYC).", "RPBE single point in VASP, after a rough start in RPBE, 6 runs (181 to 184 atoms): 253 to 548 s each on 16 vCPUs (AMD EPYC).", "HSE06-D3(BJ) single point in VASP, after a rough start in RPBE, 6 runs (181 to 184 atoms): 844 to 993 s each on 32 vCPUs (AMD EPYC, Intel Xeon).", "rev-vdW-DF2 single point of a molecule in VASP, after a rough start in RPBE, 2 runs (2 to 3 atoms): 32 to 37 s each on 8 vCPUs (AMD EPYC).", "RPBE single point of a molecule in VASP, after a rough start in RPBE, 2 runs (2 to 3 atoms): 15 to 20 s each on 8 vCPUs (AMD EPYC).", "HSE06-D3(BJ) single point of a molecule in VASP, after a rough start in RPBE, 2 runs (2 to 3 atoms): 23 to 30 s each on 8 vCPUs (AMD EPYC).", "r²SCAN+rVV10 force constants by finite differences in VASP, 5 runs (181 to 184 atoms): 4,202 to 8,270 s each on 32 vCPUs (AMD EPYC, Intel Xeon).", "r²SCAN+rVV10 force constants by finite differences in VASP, 2 runs (2 to 3 atoms): 238 to 420 s each on 8 vCPUs (AMD EPYC, Intel Xeon)."]}